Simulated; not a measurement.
{"series": "Wet etching of SiH(SiH₃)₂–SiH₃, with 2 further water molecules", "what_changes": "the etchant", "about": "These values are gathered from the members' own records, and the series may have further members that aren't given here. A pair of members is compared in the methods that have both. The methods disagree on it if two put it in opposite orders, each by more than any stated margin, and it's otherwise too close to tell if one is within that margin. Signs are counted likewise. A percentage is null where the mean size is within the margin. Agreement between methods doesn't show that they're right.", "quantities": [{"quantity": "the free-energy barrier at 25 °C, in kJ/mol, as the largest rise from the separate reactants, their complex or an intermediate", "methods_and_checks": ["Each cluster is a free molecule, whose name gives the bond that breaks after a dash, or as atoms 1 and 2 of its SMILES, and one step's rate isn't a film's etch rate. The functionals' values are def2-TZVPD single points by PySCF 2.15.1, in SMD water unless another continuum is named, on B3LYP-D4's structures, which a learned potential proposed, and with B3LYP-D4's vibrations. Any CCSD(T) is Psi4 1.11's DLPNO, with MP2's correction to the basis limit and ωB97M-V's solvation. The separate reactants are the cluster alone, and the etchant with its waters, each at 1 mol/L but for water, which is pure. Every method's barrier is along the path whose top is the lowest found by ωB97M-V, though it may start from a minimum beside that path, and every method's highest free energy is on that same path, which needn't be the lowest by the other methods. These calculations missed their check against measurements. ωB97M-V's barriers are 13 kJ/mol (17%) off on average for molecules in water, and order 49 of 53 clearly different pairs rightly, but its differences are about as far off as the measured ones are large. Against films' etch rates it's 27 kJ/mol (30%) off for Si, Ge and their compounds, and 44 (54%) too low for metals' oxides. It orders only 24 of 35 clear pairs of films rightly, and wrongly makes nitride faster than silica in dilute HF, and Ge slower than Si in H₂O₂.", {"for": ["OH⁻"], "about": "Water's own path also runs in such a bath, so a barrier above water's doesn't mean that this etchant slows the step."}, {"for": ["H₂O₂, as an oxidant", "HO₂⁻, as an oxidant"], "about": "In our oxidations by peroxides, ωB97M-V is on average 14 kJ/mol (about 12% of the barrier) above CCSD(T) at 100 highest saddles whose O–O is over 1.7 Å, by up to 49, but on average level with it at 292 shorter ones. So a barrier with a long O–O is probably too high, and its choice between two mechanisms with unlike O–O lengths is unreliable."}, {"for": ["H₂O₂, as an oxidant", "HO₂⁻, as an oxidant"], "about": "The products' complex is the lowest oxidised form that was found, which may lie further steps beyond the last saddle."}], "members": [{"member": "water", "note": "Direct.", "ωB97M-V": 151.9, "PBE0-D3(BJ)": 147.9, "r²SCAN-D4": 146.0, "LC-ωPBE-D3(BJ)": 166.1, "CCSD(T)": 169.2, "ωB97M-V in C-PCM": 161.8}, {"member": "OH⁻", "note": "Associative.", "ωB97M-V": 47.7, "PBE0-D3(BJ)": 52.5, "r²SCAN-D4": 52.2, "LC-ωPBE-D3(BJ)": 66.5, "CCSD(T)": 54.5, "ωB97M-V in C-PCM": 38.1}, {"member": "HF", "note": "Direct.", "ωB97M-V": 134.6, "PBE0-D3(BJ)": 137.8, "r²SCAN-D4": 132.6, "LC-ωPBE-D3(BJ)": 148.5, "CCSD(T)": 154.6, "ωB97M-V in C-PCM": 151.4}, {"member": "F⁻", "note": "Associative.", "ωB97M-V": 94.4, "PBE0-D3(BJ)": 108.6, "r²SCAN-D4": 104.4, "LC-ωPBE-D3(BJ)": 118.7, "CCSD(T)": 107.7, "ωB97M-V in C-PCM": 91.5}, {"member": "HF₂⁻", "note": "Associative.", "ωB97M-V": 112.6, "PBE0-D3(BJ)": 122.6, "r²SCAN-D4": 116.2, "LC-ωPBE-D3(BJ)": 131.5, "CCSD(T)": 129.9, "ωB97M-V in C-PCM": 116.7}, {"member": "H₂O₂, as an oxidant", "note": "Oxidation in several steps.", "ωB97M-V": 136.6, "PBE0-D3(BJ)": 132.8, "LC-ωPBE-D3(BJ)": 156.8, "CCSD(T)": 144.2, "ωB97M-V in C-PCM": 146.5}, {"member": "HO₂⁻, as an oxidant", "note": "Oxidation in several steps.", "ωB97M-V": 55.3, "PBE0-D3(BJ)": 50.3, "r²SCAN-D4": 34.5, "LC-ωPBE-D3(BJ)": 85.0, "CCSD(T)": 47.5, "ωB97M-V in C-PCM": 44.1}]}, {"quantity": "the path's highest free energy above the separate reactants at 25 °C, in kJ/mol", "methods_and_checks": ["Each cluster is a free molecule, whose name gives the bond that breaks after a dash, or as atoms 1 and 2 of its SMILES, and one step's rate isn't a film's etch rate. The functionals' values are def2-TZVPD single points by PySCF 2.15.1, in SMD water unless another continuum is named, on B3LYP-D4's structures, which a learned potential proposed, and with B3LYP-D4's vibrations. Any CCSD(T) is Psi4 1.11's DLPNO, with MP2's correction to the basis limit and ωB97M-V's solvation. The separate reactants are the cluster alone, and the etchant with its waters, each at 1 mol/L but for water, which is pure. Every method's barrier is along the path whose top is the lowest found by ωB97M-V, though it may start from a minimum beside that path, and every method's highest free energy is on that same path, which needn't be the lowest by the other methods. These calculations missed their check against measurements. ωB97M-V's barriers are 13 kJ/mol (17%) off on average for molecules in water, and order 49 of 53 clearly different pairs rightly, but its differences are about as far off as the measured ones are large. Against films' etch rates it's 27 kJ/mol (30%) off for Si, Ge and their compounds, and 44 (54%) too low for metals' oxides. It orders only 24 of 35 clear pairs of films rightly, and wrongly makes nitride faster than silica in dilute HF, and Ge slower than Si in H₂O₂.", {"for": ["OH⁻"], "about": "Water's own path also runs in such a bath, so a barrier above water's doesn't mean that this etchant slows the step."}, {"for": ["H₂O₂, as an oxidant", "HO₂⁻, as an oxidant"], "about": "In our oxidations by peroxides, ωB97M-V is on average 14 kJ/mol (about 12% of the barrier) above CCSD(T) at 100 highest saddles whose O–O is over 1.7 Å, by up to 49, but on average level with it at 292 shorter ones. So a barrier with a long O–O is probably too high, and its choice between two mechanisms with unlike O–O lengths is unreliable."}, {"for": ["H₂O₂, as an oxidant", "HO₂⁻, as an oxidant"], "about": "The products' complex is the lowest oxidised form that was found, which may lie further steps beyond the last saddle."}], "members": [{"member": "water", "ωB97M-V": 151.9, "PBE0-D3(BJ)": 147.9, "r²SCAN-D4": 146.0, "LC-ωPBE-D3(BJ)": 166.1, "CCSD(T)": 169.2, "ωB97M-V in C-PCM": 161.8}, {"member": "OH⁻", "ωB97M-V": 47.7, "PBE0-D3(BJ)": 52.5, "r²SCAN-D4": 52.2, "LC-ωPBE-D3(BJ)": 66.5, "CCSD(T)": 54.5, "ωB97M-V in C-PCM": 38.1}, {"member": "HF", "ωB97M-V": 134.6, "PBE0-D3(BJ)": 137.8, "r²SCAN-D4": 132.6, "LC-ωPBE-D3(BJ)": 148.5, "CCSD(T)": 154.6, "ωB97M-V in C-PCM": 151.4}, {"member": "F⁻", "ωB97M-V": 94.4, "PBE0-D3(BJ)": 108.6, "r²SCAN-D4": 104.4, "LC-ωPBE-D3(BJ)": 118.7, "CCSD(T)": 107.7, "ωB97M-V in C-PCM": 91.5}, {"member": "HF₂⁻", "ωB97M-V": 112.6, "PBE0-D3(BJ)": 122.6, "r²SCAN-D4": 116.2, "LC-ωPBE-D3(BJ)": 131.5, "CCSD(T)": 129.9, "ωB97M-V in C-PCM": 116.7}, {"member": "H₂O₂, as an oxidant", "ωB97M-V": 136.6, "PBE0-D3(BJ)": 132.8, "LC-ωPBE-D3(BJ)": 156.8, "CCSD(T)": 144.2, "ωB97M-V in C-PCM": 146.5}, {"member": "HO₂⁻, as an oxidant", "ωB97M-V": 55.3, "PBE0-D3(BJ)": 50.3, "r²SCAN-D4": 34.5, "LC-ωPBE-D3(BJ)": 85.0, "CCSD(T)": 47.5, "ωB97M-V in C-PCM": 44.1}]}, {"quantity": "the free energy of the whole reaction with the neutral reagent, between separate molecules with no explicit water at 25 °C, in kJ/mol", "methods_and_checks": ["Each cluster is a free molecule, whose name gives the bond that breaks after a dash, or as atoms 1 and 2 of its SMILES, and one step's rate isn't a film's etch rate. The functionals' values are def2-TZVPD single points by PySCF 2.15.1, in SMD water unless another continuum is named, on B3LYP-D4's structures, which a learned potential proposed, and with B3LYP-D4's vibrations. Any CCSD(T) is Psi4 1.11's DLPNO, with MP2's correction to the basis limit and ωB97M-V's solvation. The separate reactants are the cluster alone, and the etchant with its waters, each at 1 mol/L but for water, which is pure.", "Against eight measured equilibria, ωB97M-V's net reactions are 28 kJ/mol (109%) too favourable for the four in which HF replaces a borate's OH, and 6 (47%) off on average for the rest.", {"for": ["HF"], "about": "Against the NBS tables (Wagman et al., J. Phys. Chem. Ref. Data 11, Suppl. 2, 1982), ωB97M-V in SMD hydrates a lone HF 14 kJ/mol (43%) too weakly, and a water 4 kJ/mol (16%) too strongly, which by itself makes the side with HF too high."}], "members": [{"member": "water", "ωB97M-V": -60.4, "PBE0-D3(BJ)": -39.5, "r²SCAN-D4": -52.9, "LC-ωPBE-D3(BJ)": -45.9, "CCSD(T)": -53.1, "ωB97M-V in C-PCM": -64.4}, {"member": "HF", "ωB97M-V": -92.4, "PBE0-D3(BJ)": -68.5, "r²SCAN-D4": -85.0, "LC-ωPBE-D3(BJ)": -76.4, "CCSD(T)": -84.6, "ωB97M-V in C-PCM": -93.7}, {"member": "H₂O₂, as an oxidant", "ωB97M-V": -477.9, "PBE0-D3(BJ)": -451.6, "r²SCAN-D4": -464.6, "LC-ωPBE-D3(BJ)": -467.2, "CCSD(T)": -485.8, "ωB97M-V in C-PCM": -480.0}], "agreement": {"margin": 4.0, "all methods": {"on_each_member's_sign": {"agree": 3, "disagree": 0}, "on_each_pair's_order": {"agree": 3, "disagree": 0}}, "PBE0-D3(BJ) against ωB97M-V": {"on_each_member's_sign": {"agree": 3, "disagree": 0}, "on_each_pair's_order": {"agree": 3, "disagree": 0}, "mean_difference": 23.7, "mean_absolute_difference_as_percent_of_the_mean_size": 11.3, "mean_absolute_difference_in_changes_between_members_as_percent_of_their_mean_size": 1.3}, "r²SCAN-D4 against ωB97M-V": {"on_each_member's_sign": {"agree": 3, "disagree": 0}, "on_each_pair's_order": {"agree": 3, "disagree": 0}, "mean_difference": 9.4, "mean_absolute_difference_as_percent_of_the_mean_size": 4.5, "mean_absolute_difference_in_changes_between_members_as_percent_of_their_mean_size": 1.4}, "LC-ωPBE-D3(BJ) against ωB97M-V": {"on_each_member's_sign": {"agree": 3, "disagree": 0}, "on_each_pair's_order": {"agree": 3, "disagree": 0}, "mean_difference": 13.7, "mean_absolute_difference_as_percent_of_the_mean_size": 6.5, "mean_absolute_difference_in_changes_between_members_as_percent_of_their_mean_size": 1.3}, "CCSD(T) against ωB97M-V": {"on_each_member's_sign": {"agree": 3, "disagree": 0}, "on_each_pair's_order": {"agree": 3, "disagree": 0}, "mean_difference": 2.4, "mean_absolute_difference_as_percent_of_the_mean_size": 3.6, "mean_absolute_difference_in_changes_between_members_as_percent_of_their_mean_size": 3.8}, "ωB97M-V in C-PCM against ωB97M-V": {"on_each_member's_sign": {"agree": 3, "disagree": 0}, "on_each_pair's_order": {"agree": 3, "disagree": 0}, "mean_difference": -2.47, "mean_absolute_difference_as_percent_of_the_mean_size": 1.2, "mean_absolute_difference_in_changes_between_members_as_percent_of_their_mean_size": 0.6}}}]}